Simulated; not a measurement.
{"formula": "LaGaAl3", "space_group": "I4mm", "property": "optical response and colour of a metal", "method": {"name": "r²SCAN", "program": "dft", "known_error": "In our tests on 21 metals, its reflectance near 633 nm missed the measured one by 4 percentage points in the median, but by 19 to 28 in copper, TiN and AuAl₂, and in an earlier test by 38 in VN."}, "notes": ["The spectrum is that of independent particles, without local fields or spin–orbit coupling. The free electrons' damping isn't calculated, but taken as 0.1 eV. The transitions between bands are smeared by 0.1 eV, and their lifetimes, which would smooth peaks and dips, are left out.", "A reflectance is a flat surface's at normal incidence, and the colour is that of its mirror reflection in daylight. They and ε are means over polarisations. The film is free-standing and has that mean ε, and the sunlight is AM1.5G. The sphere is far smaller than the wavelength, and a value for a range is a mean over photon energy. The dip is the lowest clear local minimum from 390 to 750 nm, and its place is only rough.", "r²SCAN misplaces the f levels of La, so the transitions from or to them are unreliable.", "The lowest plasmon is taken as the first energy at which ε₁ rises through zero with an ε₂ under 2, or under 5 if that zero is sharp. The strongest peak of energy loss can lie far higher. Over 8 eV ε₁ often grazes zero, so the plasmon can be many eV wide, and another zero could have counted. Its energy hasn't been tested against measurement."], "structure": {"cell": {"a": 4.316, "c": 11.116}, "sites": [["La", "2a", 0, 0, 0], ["Ga", "2a", 0, 0, 0.3875], ["Al", "2a", 0, 0, 0.6158], ["Al", "4b", 0, 0.5, 0.2527]], "relaxed_in": "r²SCAN", "starting_structure": "a calculated one from the Alexandria database"}, "values": {"unscreened_plasma_energy_of_free_electrons_eV": 5.09, "least_unscreened_plasma_energy_over_polarisations_eV": 4.75, "polarisation_of_plasmon_and_onset": "along c", "lowest_plasmon_eV": 13.58, "interband_onset_eV": null, "reflectance_percent": {"450 nm": 58, "550 nm": 58, "633 nm": 61, "650 nm": 61}, "permittivity_at_633_nm": {"ε1": -4.4, "ε2": 25}, "dip_in_reflectance": {"wavelength_nm": 480, "reflectance_percent": 55}, "interband_ε2": {"0.5 eV": 44, "0.75 eV": 42, "1 eV": 40, "1.25 eV": 40, "1.5 eV": 31, "2 eV": 24, "3 eV": 22, "5 eV": 7.4}, "plasmonic_quality_−ε1/ε2_at_633_nm": 0.17, "colour_CIELAB": {"L*": 81, "a*": 3, "b*": 0, "C*": 3}, "sunlight_absorbed_by_an_opaque_piece_percent": 36, "daylight_through_a_10_nm_film_percent": 19, "width_of_hyperbolic_range_eV": 0.0, "absorption_of_a_small_sphere_in_water_um2_per_um3": {"400 to 700 nm": 11, "700 to 1350 nm": 4.2}, "mean_interband_ε2_from_800_to_2500_nm": 40}, "ground_state": {"method": "r²SCAN", "program": "dft", "energy_above_hull_meV_per_atom": 0, "magnetic_order": "none"}, "notes_on_the_results": {"notes": ["The free electrons' plasma energy is 5.09 eV (4.7 across c and 5.7 along c). The plasmon is given for light polarised along c, where the crystal conducts best. With the transitions between bands, the lowest plasmon lies at 13.58 eV, where that polarisation's ε₁ rises through zero and ε₂, with the free electrons' part, is 0.12.", "For light polarised along c, the ε₂ of the transitions between bands is already over 1 at 0.3 eV, the lowest energy that is looked at, so no onset is given. A clear window, in which it stays under 1 just above the plasmon, is looked for only where the plasmon lies under 5 eV.", "At 633 nm, depending on the polarisation, it reflects 62% across c and 59% along c, a contrast of 3 points.", "The absorption of a small sphere of it in water has no strong, clear peak between 0.5 and 5 eV, but rises to 63 μm² per μm³ by 5 eV. The sphere's plasmon needs ε₁ near −3.5 and a small ε₂.", "From 0.86 eV to 1.16 eV, ε₁ is negative for one polarisation and positive for another, and that is the widest of several such stretches. But to count as hyperbolic it has to be larger in size than ε₂ in both, and no such range is 0.05 eV wide. Within that stretch it comes nearest at 1.00 eV, where ε is 7.7 + 46i across c and −19 + 37i along c."]}, "run_times": {"this_property": ["r²SCAN single point with independent-particle optics (5 atoms, 576 k-points, 43 empty bands): 2.3 min on 4 vCPUs (AMD EPYC)."]}}